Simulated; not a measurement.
{"formula": "Mg3Al2Se6", "space_group": "R3", "property": "band gap under pressure", "method": {"name": "r²SCAN+rVV10, from cells of slightly less and more volume with the shape and atoms relaxed, at 0 K", "program": "dft", "known_error": "In our tests of r²SCAN on nine mostly stiff crystals without moments, the gap's dE/d ln V was on average 1.0 eV from the measured one and its dE/dP 7 meV per GPa, though a soft crystal's error per GPa can be many times that."}, "notes": ["The remaining notes are on the crystal's structure and ground state.", "The gap in r²SCAN+rVV10 is typically 20 to 30% too narrow, by our tests."], "values": {"gap_slope_with_pressure_meV_per_GPa": 71.3, "gap_slope_with_log_volume_eV": -2.64, "least_direct_gap_slope_with_log_volume_eV": -2.7, "hydrostatic_bulk_modulus_GPa": 37.1}, "structure": {"cell": {"a": 7.109, "c": 19.646}, "sites": [["Mg", "9b", 0.0048, 0.3133, 0], ["Al", "3a", 0, 0, 0.1686], ["Al", "3a", 0, 0, 0.5046], ["Se", "3a", 0, 0, 0.2907], ["Se", "3a", 0, 0, 0.6276], ["Se", "3a", 0, 0, 0.9449], ["Se", "9b", 0.0251, 0.3348, 0.1315]], "relaxed_in": "r²SCAN+rVV10", "starting_structure": "a calculated one, made by putting other elements into a structure from the Materials Project or the Crystallography Open Database and relaxing it with the learned potential PET-OMat"}, "ground_state": {"method": "r²SCAN+rVV10", "program": "dft", "energy_above_hull_meV_per_atom": 49, "band_gap_eV": 2.74, "magnetic_order": "none"}, "notes_on_the_results": {"notes": ["With 2% less and more volume (steps of 0.02 in ln V), and the shape and atoms relaxed, the pressure changes by +0.77 and −0.71 GPa, which is a bulk modulus of 37.1 GPa. Each 1% of volume changes a by 0.39% and c by 0.23%.", "The r²SCAN+rVV10 gap changes by +50 meV when squeezed and by −56 meV when stretched, so dE/d ln V is −2.64 eV and dE/dP is 71.3 meV per GPa.", "The least direct gap changes by +51 meV when squeezed and by −57 meV when stretched, so its dE/d ln V is −2.70 eV and its dE/dP is 72.7 meV per GPa."]}, "run_times": {"this_property": ["r²SCAN+rVV10 relaxation in a fixed cell, 5 runs (11 atoms, 162 k-points): from 17 s (3 steps) to 23 s (5 steps) on 16 vCPUs (AMD EPYC), summing to 98 s.", "r²SCAN+rVV10 single point with band energies, 3 runs (11 atoms, 50 k-points, bands at 16 k-points): 15 s each on 4 vCPUs (AMD EPYC), summing to 45 s.", "Together these used 29 vCPU-minutes."]}}